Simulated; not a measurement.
{"formula": "NaNiCo3O8", "space_group": "C2/m", "property": "magnetic ground state among collinear orders", "method": {"name": "r²SCAN+U (U = 2.4 eV on Ni and 2.3 eV on Co)", "program": "dft", "known_error": "On oxides and halides with a U in our tests, it told rightly whether a magnet has a net moment or is an antiferromagnet in 158 of 184, missed measured ordered moments by 0.3 μB on average, and gave an order to 10 of 11 that really have none. Its competing phases and elements may have used any of our builds. Put on one zero, their energies agreed within 0.13 meV per atom in nine of ten, but about one magnetic run in fifty ended in another state."}, "notes": ["The moments are spins alone, and a site's is that within a sphere whose radius is about 0.4 of its atom's shortest bond.", "A label such as Co2 counts that element's sites, in the structure's order.", "In our tests on oxides, the gap in r²SCAN with a U missed measured ones by 0.5 eV on average, and was about as often too wide as too narrow."], "caution": "Some of these results are doubtful; see the notes after them.", "structure": {"cell": {"a": 9.675, "b": 5.59, "c": 6.435, "beta": 119.07}, "sites": [["Na", "2a", 0, 0, 0], ["Ni", "2c", 0, 0, 0.5], ["Co", "2d", 0, 0.5, 0.5], ["Co", "4f", 0.25, 0.25, 0.5], ["O", "4i", 0.2202, 0, 0.6689], ["O", "4i", 0.2758, 0, 0.3306], ["O", "8j", 0.0293, 0.2454, 0.3296]], "relaxed_in": "r²SCAN+U (U = 2.4 eV on Ni and 2.3 eV on Co)", "starting_structure": "a calculated one, made by putting other elements into a structure from the Materials Project or the Crystallography Open Database and relaxing it with the learned potential PET-OMat"}, "values": {"magnetic_order": "antiferromagnetic", "kind_of_order_is_decided_in_this_method": true, "net_moment_μB_per_formula_unit": 0.0, "site_moments_μB": {"Co2": [1.03, -1.03]}, "list_of_orders": [{"order": "spins opposed in all of the Co2–Co2 pairs at 2.79 Å, all at 4.84 Å and none at 5.89 Å", "energy_meV_per_magnetic_atom": -12.4}, {"order": "the ground state's order (spins opposed in all of the Co2–Co2 pairs at 2.79 Å, all at 4.84 Å and all at 5.89 Å)", "energy_meV_per_magnetic_atom": -12.4}, {"order": "spins opposed in all of the Co2–Co2 pairs at 2.79 Å, none at 4.84 Å and all at 5.89 Å", "energy_meV_per_magnetic_atom": -4.8}, {"order": "spins opposed in all of the Co2–Co2 pairs at 2.79 Å, none at 4.84 Å and none at 5.89 Å", "energy_meV_per_magnetic_atom": -4.8}, {"order": "parallel spins", "energy_meV_per_magnetic_atom": 0}]}, "ground_state": {"method": "r²SCAN+U", "program": "dft", "energy_above_hull_meV_per_atom": 51}, "notes_on_the_results": {"notes": ["By their coarse meshes of k-points, the list's energies can be several meV off.", "Spins are opposed in all of the Co2–Co2 pairs at 2.80 Å. The spins form alternating (110) layers, 2.3 Å apart.", "This is the lowest state found from 15 collinear starts. The list's distances and energies, per magnetic atom, are from rougher runs with fewer k-points, on the structure relaxed from parallel spins. With the two compared states relaxed and with the full k-points, this state lies 13.3 meV per magnetic atom below parallel spins. The list leaves out further states, from −3.8 up. The atoms that count as magnetic here are 2/3 of the Co.", "The electrons with a U may settle in several states, and this is the lowest that a search found in this cell. A run that starts from free atoms' orbitals, with high parallel spins, ends instead in a metal with moments of 2.9 μB. That lies 282 meV per atom above the lowest state that a search of the orbitals finds, with both on a starting guess that a learned potential had relaxed and DFT hadn't."]}}